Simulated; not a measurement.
{"material": "amorphous SiO₂/largely crystalline HfO₂ with an oxide layer of 75% Zr and 25% Dy", "family": "dipole layers between amorphous silica and largely crystalline hafnia", "design": {"dopant": "Dy", "codopant": "Zr", "share": 75}, "added_cations_1e14_per_cm2": {"Dy": 1.81, "Zr": 5.44}, "method": "Learned potentials made this structure. NEP89 quenched the two films, and PET-MAD relaxed them, and then, with every mass set to 25 u, melted the middle of the stack at 5000 K, held it at 3200 K for 4.5 ps, cooled it to 1400 K in 9 ps and then to 100 K, and relaxed it. r²SCAN in our DFT code at 500 eV (PAW, Γ point, dipole correction) then relaxed it for up to 12 steps, towards 0.12 eV/Å. Atoms tagged 0 stayed where the potentials put them, and those tagged 2 moved as one body. The undoped stacks' and crystalline oxides' values were calculated beforehand in our DFT code, with the same PAW files. A threshold shift is the vacuum step of a blank, which is the same stack with a layer of HfO₂, less this stack's. The learned potential is poor for open 4f shells, so it melted Y in place of Dy, and only the DFT relaxation tells the two apart. There Dy is trivalent, with its 4f electrons held in the core, so their levels are left out of the gap.", "check_against_measurements": "This method missed its check: for six elements, differences between mean shifts were 0.32 V off, where 0.25 was allowed and predicting no change gives 0.44. That supports a large change's direction, and not its size. The other quantities are unchecked. Measured with Dy alone, in other stacks: about −0.25 V from a 1 nm cap, of which an unknown share reached the interface (Van Elshocht et al., Journal of Vacuum Science and Technology B 27, 209, 2009). No measured shift was compared for Zr.", "limits": "There is no silicon channel, gate metal or fixed charge, and the layer was put at the interface by hand. The potentials have no explicit long-range electrostatics. PET-MAD's energies favour large dipoles more than r²SCAN's do, so it probably exaggerates differences between layers. The slab's free faces can set its gap. The melt's height is fixed by an assumed volume for each oxide, which the added thickness mostly repeats.", "note": "This is one small glass. Its step scatters from glass to glass by 0.6 to 1.2 V, depending on the layer, so only the mean of many is a prediction. A state's shares are as our DFT code divides it among the atoms, and another division would give other shares.", "caution": "Some of these results are doubtful; see the notes after them.", "zero_of_the_shifts": "The blank only adds HfO₂ to HfO₂, which should shift nothing, yet its vacuum step lies 0.26 ± 0.05 V from that of the stack with no layer, for an unknown cause. So the zero of these shifts is unsure by about that much, and those from the blank were mostly more negative than the measured ones. This layer's mean shift is negative from the blank and positive from the stack with no layer, so the calculation doesn't show which way it moves a threshold.", "threshold_shift_of_all_cells_V": {"mean": -0.199, "standard_error": 0.063, "cells": 128, "mean_from_the_stack_with_no_layer": 0.065}, "r2SCAN": {"vacuum_step_hafnia_less_silica_eV": -1.44, "slab_gap_eV": 4.154, "highest_filled_state_shares": {"O": 0.95, "Si": 0.02, "Hf": 0.0, "Dy": 0.02, "Zr": 0.02}, "lowest_empty_state_shares": {"O": 0.31, "Si": 0.01, "Hf": 0.05, "Dy": 0.01, "Zr": 0.62}, "threshold_shift_V": -0.148, "largest_force_left_eV_per_angstrom": 0.093, "dopants": {"Dy": {"effective_coordination_number": 4.97, "oxygen_bond_angstrom": 2.256, "share_of_its_oxygens_on_Si": 0.54, "share_of_its_oxygens_on_Hf": 0.62}, "Zr": {"effective_coordination_number": 4.62, "oxygen_bond_angstrom": 2.051, "share_of_its_oxygens_on_Si": 0.61, "share_of_its_oxygens_on_Hf": 0.35}}, "Si_O_Si_bridges": 38, "oxygens_on_one_Si": 20, "O_O_bonds": 0}, "structure_from_the_learned_potentials": {"cell_angstrom": [10.5, 10.5, 29.0], "elements": "O Si O O Si O O O O O O O Si Si O O Si Si O O Si O O O O O O Si Si O Si Si O Si Si Si O Si O O O Si Si O O O O O Si Si O O Si Si O O O O O O Si O O O O Si O O O O Si O O O O Hf O O Hf O O O O O O O Hf O O O O O O Hf O O O O Hf O O O Hf Hf O O Hf Hf O O O O O O O O Hf O Hf O Hf Hf O Hf O Hf O Hf O Hf Hf O Hf O O Hf O Hf Hf O O Hf O Hf O O Dy Zr O O O O O O Zr Zr O O O Zr O O Zr Dy Zr O O", "tags": "11101010001001110000010010011111101100010101111100010010000101001011001012222211221111222121212211221211112221111112122212222121211121212221121111111111111111111111111", "positions_angstrom": [[3.077, 6.694, 12.113], [4.352, 5.679, 12.077], [10.106, 4.14, 9.836], [10.174, 3.996, 5.229], [7.213, 2.287, 15.925], [6.128, 1.006, 5.707], [5.578, 1.388, 10.17], [4.032, 7.667, 8.33], [0.287, 7.834, 7.545], [8.171, 8.088, 7.894], [4.004, 4.273, 16.074], [9.475, 1.37, 5.62], [5.433, 10.312, 6.601], [3.253, 4.15, 9.582], [9.562, 9.097, 9.872], [0.176, 0.938, 10.423], [9.619, 8.668, 8.294], [2.504, 10.096, 6.863], [2.319, 4.42, 5.607], [2.261, 8.677, 6.06], [0.765, 8.012, 6.0], [7.192, 6.864, 10.075], [1.303, 0.606, 6.49], [10.314, 9.224, 5.389], [0.89, 8.179, 12.856], [5.412, 8.695, 6.283], [7.575, 3.194, 5.531], [0.411, 1.639, 14.529], [4.876, 0.292, 11.148], [2.796, 2.669, 10.035], [7.362, 6.403, 11.672], [9.236, 0.176, 10.319], [0.46, 6.182, 11.511], [4.936, 7.294, 7.026], [4.388, 5.538, 15.059], [0.731, 4.746, 10.807], [6.409, 2.52, 7.833], [6.594, 1.3, 8.894], [6.242, 6.45, 7.473], [4.332, 4.734, 10.71], [8.523, 5.543, 8.453], [1.653, 7.345, 11.697], [10.264, 0.127, 6.274], [8.101, 1.019, 9.441], [0.816, 3.597, 11.967], [3.595, 0.818, 12.037], [8.157, 0.98, 16.284], [8.036, 4.96, 12.025], [9.132, 2.937, 5.937], [0.816, 5.0, 5.861], [6.099, 10.469, 8.084], [5.775, 6.434, 12.131], [6.217, 2.586, 6.208], [9.75, 4.507, 8.326], [0.747, 0.91, 15.942], [9.269, 3.171, 7.541], [0.504, 5.069, 7.459], [4.152, 6.164, 6.15], [0.719, 6.55, 5.297], [4.394, 9.466, 10.322], [3.755, 4.588, 6.38], [9.37, 1.828, 13.952], [2.544, 9.824, 8.455], [3.454, 4.271, 7.944], [4.146, 4.946, 13.54], [7.463, 6.754, 8.466], [8.586, 0.141, 11.794], [6.507, 0.851, 19.667], [3.888, 0.28, 6.46], [4.923, 3.544, 5.881], [3.288, 8.713, 9.382], [9.679, 10.195, 7.737], [1.288, 2.96, 17.823], [2.674, 2.469, 21.751], [10.449, 2.46, 21.946], [4.079, 7.71, 22.241], [2.707, 0.712, 23.702], [7.958, 0.712, 23.703], [7.683, 5.699, 16.1], [6.212, 2.401, 17.264], [10.442, 5.957, 21.95], [7.952, 4.211, 23.717], [6.368, 9.668, 17.861], [6.516, 4.058, 19.699], [0.561, 7.893, 15.896], [5.962, 5.907, 15.177], [9.325, 4.207, 22.242], [2.702, 4.209, 23.712], [0.268, 0.705, 23.761], [2.084, 8.129, 10.316], [2.666, 5.954, 21.754], [9.035, 5.738, 17.895], [7.916, 5.955, 21.756], [7.609, 6.001, 19.572], [7.925, 2.471, 21.756], [10.449, 9.455, 21.942], [9.144, 2.696, 18.222], [3.311, 7.746, 20.1], [1.416, 2.46, 23.334], [7.955, 7.708, 23.707], [3.847, 5.809, 18.185], [5.514, 7.715, 23.771], [7.583, 9.498, 16.286], [10.387, 4.317, 18.626], [1.301, 4.159, 20.052], [9.059, 4.314, 20.164], [4.078, 4.211, 22.241], [6.667, 2.463, 23.338], [5.195, 9.46, 21.949], [3.788, 2.448, 18.069], [9.017, 0.687, 20.091], [3.168, 9.413, 14.734], [9.176, 7.654, 19.853], [3.859, 4.146, 20.076], [9.012, 9.473, 17.953], [0.264, 7.708, 23.766], [5.031, 4.26, 18.246], [5.518, 0.711, 23.764], [9.33, 7.706, 22.238], [5.511, 4.211, 23.77], [7.682, 9.41, 19.607], [4.084, 0.713, 22.237], [2.703, 7.708, 23.709], [6.662, 5.96, 23.341], [5.2, 2.464, 21.948], [7.793, 2.442, 19.698], [5.192, 5.963, 21.955], [2.561, 9.563, 19.536], [2.673, 9.458, 21.753], [2.588, 5.89, 19.64], [10.091, 7.632, 17.777], [3.884, 0.701, 20.029], [1.415, 9.455, 23.334], [1.226, 8.83, 18.212], [7.925, 9.458, 21.754], [2.437, 2.487, 19.651], [0.261, 4.207, 23.768], [9.335, 0.707, 22.236], [6.665, 9.46, 23.336], [1.351, 0.784, 19.511], [6.143, 9.881, 14.932], [1.411, 5.955, 23.338], [6.646, 7.7, 19.796], [5.052, 0.713, 18.269], [9.291, 5.882, 14.633], [0.972, 6.14, 18.402], [10.28, 0.839, 17.933], [9.698, 7.765, 13.913], [3.428, 6.773, 15.528], [8.002, 3.707, 15.657], [8.808, 9.511, 14.49], [5.868, 10.494, 12.421], [8.255, 7.487, 12.54], [0.955, 3.198, 14.865], [2.511, 8.38, 16.227], [2.533, 2.848, 16.15], [3.616, 9.779, 17.783], [1.297, 1.097, 13.301], [6.538, 5.582, 17.775], [4.444, 0.238, 14.118], [1.989, 5.119, 9.879], [6.55, 1.914, 14.462], [7.718, 0.407, 13.508], [9.319, 4.065, 13.479], [1.661, 1.717, 11.438], [8.337, 7.629, 16.342], [3.74, 1.525, 15.41]]}, "structure_after_r2SCAN": {"cell_angstrom": [10.5, 10.5, 29.0], "elements": "O Si O O Si O O O O O O O Si Si O O Si Si O O Si O O O O O O Si Si O Si Si O Si Si Si O Si O O O Si Si O O O O O Si Si O O Si Si O O O O O O Si O O O O Si O O O O Si O O O O Hf O O Hf O O O O O O O Hf O O O O O O Hf O O O O Hf O O O Hf Hf O O Hf Hf O O O O O O O O Hf O Hf O Hf Hf O Hf O Hf O Hf O Hf Hf O Hf O O Hf O Hf Hf O O Hf O Hf O O Dy Zr O O O O O O Zr Zr O O O Zr O O Zr Dy Zr O O", "tags": "11101010001001110000010010011111101100010101111100010010000101001011001012222211221111222121212211221211112221111112122212222121211121212221121111111111111111111111111", "positions_angstrom": [[3.086, 6.691, 12.019], [4.342, 5.659, 11.962], [10.111, 4.133, 9.829], [10.174, 3.996, 5.229], [7.071, 2.241, 15.687], [6.128, 1.006, 5.707], [5.544, 1.421, 10.126], [4.032, 7.667, 8.33], [0.287, 7.834, 7.545], [8.171, 8.088, 7.894], [3.964, 4.205, 15.856], [9.475, 1.37, 5.62], [5.433, 10.312, 6.601], [3.271, 4.13, 9.547], [9.584, 9.078, 9.865], [0.173, 0.957, 10.271], [9.619, 8.668, 8.294], [2.504, 10.096, 6.863], [2.319, 4.42, 5.607], [2.261, 8.677, 6.06], [0.765, 8.012, 6.0], [7.144, 6.887, 10.045], [1.303, 0.606, 6.49], [10.314, 9.224, 5.389], [0.89, 8.173, 12.788], [5.412, 8.695, 6.283], [7.575, 3.194, 5.531], [0.326, 1.561, 14.334], [4.867, 0.282, 11.058], [2.818, 2.646, 9.97], [7.312, 6.387, 11.614], [9.251, 0.17, 10.241], [0.469, 6.138, 11.503], [4.936, 7.294, 7.026], [4.292, 5.488, 14.85], [0.761, 4.717, 10.778], [6.409, 2.52, 7.833], [6.594, 1.3, 8.894], [6.242, 6.45, 7.473], [4.383, 4.729, 10.604], [8.523, 5.543, 8.453], [1.648, 7.327, 11.645], [10.264, 0.127, 6.274], [8.098, 1.019, 9.413], [0.848, 3.544, 11.903], [3.595, 0.812, 11.957], [8.011, 0.918, 15.99], [7.966, 4.928, 11.902], [9.132, 2.937, 5.937], [0.816, 5.0, 5.861], [6.099, 10.469, 8.084], [5.737, 6.438, 12.086], [6.217, 2.586, 6.208], [9.75, 4.507, 8.326], [0.639, 0.806, 15.726], [9.269, 3.171, 7.541], [0.504, 5.069, 7.459], [4.152, 6.164, 6.15], [0.719, 6.55, 5.297], [4.378, 9.445, 10.277], [3.755, 4.588, 6.38], [9.293, 1.81, 13.776], [2.544, 9.824, 8.455], [3.454, 4.271, 7.944], [4.073, 4.836, 13.356], [7.463, 6.754, 8.466], [8.628, 0.116, 11.717], [6.327, 0.81, 19.368], [3.888, 0.28, 6.46], [4.923, 3.544, 5.881], [3.267, 8.693, 9.357], [9.679, 10.195, 7.737], [1.163, 2.914, 17.537], [2.494, 2.428, 21.428], [10.268, 2.42, 21.623], [3.898, 7.669, 21.918], [2.526, 0.671, 23.379], [7.777, 0.672, 23.38], [7.58, 5.637, 15.823], [6.123, 2.362, 17.056], [10.262, 5.916, 21.628], [7.772, 4.17, 23.394], [6.224, 9.625, 17.583], [6.357, 4.031, 19.43], [0.462, 7.83, 15.654], [5.851, 5.906, 14.938], [9.144, 4.167, 21.919], [2.522, 4.168, 23.389], [0.087, 0.665, 23.438], [2.044, 8.11, 10.26], [2.485, 5.914, 21.431], [8.893, 5.684, 17.605], [7.735, 5.914, 21.433], [7.463, 5.954, 19.27], [7.744, 2.43, 21.433], [10.268, 9.414, 21.62], [9.003, 2.64, 17.914], [3.155, 7.703, 19.793], [1.235, 2.419, 23.011], [7.774, 7.667, 23.384], [3.709, 5.802, 17.887], [5.333, 7.674, 23.448], [7.483, 9.413, 16.047], [10.24, 4.261, 18.324], [1.131, 4.115, 19.76], [8.899, 4.267, 19.842], [3.898, 4.171, 21.918], [6.486, 2.422, 23.016], [5.014, 9.419, 21.627], [3.661, 2.426, 17.812], [8.842, 0.657, 19.77], [3.127, 9.356, 14.49], [9.023, 7.597, 19.567], [3.689, 4.122, 19.767], [8.87, 9.411, 17.693], [0.083, 7.668, 23.443], [4.884, 4.245, 17.97], [5.338, 0.671, 23.441], [9.15, 7.665, 21.916], [5.33, 4.17, 23.447], [7.499, 9.374, 19.309], [3.903, 0.672, 21.915], [2.522, 7.667, 23.386], [6.482, 5.92, 23.019], [5.019, 2.423, 21.626], [7.608, 2.402, 19.363], [5.011, 5.922, 21.632], [2.411, 9.52, 19.24], [2.492, 9.418, 21.43], [2.437, 5.855, 19.327], [9.957, 7.576, 17.512], [3.732, 0.646, 19.707], [1.234, 9.415, 23.011], [1.068, 8.793, 17.944], [7.744, 9.418, 21.431], [2.275, 2.454, 19.351], [0.08, 4.166, 23.445], [9.154, 0.667, 21.913], [6.484, 9.419, 23.013], [1.205, 0.744, 19.229], [6.072, 9.752, 14.705], [1.23, 5.914, 23.015], [6.493, 7.654, 19.484], [4.888, 0.665, 17.949], [9.269, 5.793, 14.467], [0.825, 6.09, 18.107], [10.13, 0.767, 17.689], [9.683, 7.721, 13.807], [3.291, 6.696, 15.271], [7.86, 3.647, 15.384], [8.79, 9.484, 14.338], [5.88, 10.439, 12.276], [8.206, 7.459, 12.468], [0.9, 3.108, 14.658], [2.423, 8.343, 15.966], [2.476, 2.772, 15.927], [3.475, 9.696, 17.487], [1.22, 0.994, 13.128], [6.409, 5.533, 17.487], [4.433, 0.205, 13.957], [2.014, 5.099, 9.87], [6.345, 1.827, 14.269], [7.69, 0.372, 13.374], [9.314, 4.024, 13.282], [1.662, 1.669, 11.312], [8.259, 7.562, 16.048], [3.709, 1.379, 15.377]]}, "notes_on_the_results": {"known_limit": "Where our DFT code holds a lanthanide's 4f shell in the core, it uses pslibrary's PAW files with an added f projector. That projector was set by agreement with VASP, so a repeat in VASP isn't wholly independent. "}, "run_times": ["melt and quench of 2 cells with the learned potential PET-MAD, 64 runs (167 atoms): 2,020 to 5,222 s each on 4 vCPUs (AMD EPYC, Intel Xeon).", "r²SCAN relaxation in our DFT code, 128 runs (167 atoms): 122 to 805 s each on 16 vCPUs (AMD EPYC, Intel Xeon).", "HSE06 single point in our DFT code, 4 runs (167 atoms): 458 to 646 s each on 16 vCPUs (AMD EPYC)."]}